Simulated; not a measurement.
{"formula": "PrAlSi2", "space_group": "P-3m1", "property": "Seebeck coefficient against doping and temperature", "of": {"carriers": "holes"}, "method": {"name": "Boltzmann equation at a constant relaxation time, on HSE06's bands without spin–orbit coupling, as our own script fitted them to its levels and r²SCAN's", "program": "Our DFT code and BoltzTraP2 26.3.1", "known_error": "In our tests on five undoped semimetals at 300 K, it had the wrong sign in two, and missed the measured coefficients by 8 to 79 μV/K, while it gave another, Fe₂VAl, a false gap of about 1 eV. In later tests with our DFT code on ScAs and WSi₂, whose bands overlap by over 1 eV, it had the right signs, and missed their small coefficients by up to 7 μV/K. Our only test on a doped crystal whose bands overlap by over 0.1 eV in r²SCAN was Cu₃SbSe₄, which is really a semiconductor, and there it missed measured coefficients by up to 370 μV/K. Those tests were with spin–orbit coupling."}, "notes": ["Each mass is that of one parabolic band with as many holes and the same conductivity or Seebeck coefficient. Those are of the holes alone, and count the undoped crystal's own among them.", "The values without an axis are for grains of all orientations side by side.", "While one sign of carrier conducts, the coefficient depends on how the relaxation time changes with energy, and not on its length. The second set of values has scattering in proportion to the density of states, which in doped crystals missed measurements by more, nearly always falling short, and sometimes had the wrong sign. Among undoped semimetals it had the measured sign in CoSi, NbP, NbAs, TaAs and ScAs, but on r²SCAN's bands not in Fe₂VAl.", "Doping only moves the Fermi level in the static crystal's bands, which is crude at 10²¹ per cm³. Phonon drag and polarons are left out, and whether the crystal can be so doped or so heated isn't calculated.", "The remaining notes are on the crystal's structure and ground state.", "Pr is calculated as trivalent, with its 4f electrons held in the core, so their moment and levels are left out. Its PAW file is pslibrary's, regenerated with an added f projector that was set by agreement with VASP."], "caution": "Some of these results are doubtful; see the notes after them.", "structure": {"cell": {"a": 4.167, "c": 11.266}, "sites": [["Pr", "2c", 0, 0, 0.1814], ["Al", "2d", "1/3", "2/3", 0.4171], ["Si", "2d", "1/3", "2/3", 0.0051], ["Si", "2d", "1/3", "2/3", 0.6431]], "relaxed_in": "r²SCAN", "starting_structure": "a calculated one from the Materials Project"}, "values": {"seebeck_coefficient_microvolt_per_K": null}, "ground_state": {"method": "r²SCAN", "program": "our DFT code", "energy_above_hull_meV_per_atom": 27, "magnetic_order_without_4f_moments": "none"}, "notes_on_the_results": {"notes": ["The interpolation misses further points by about 38 meV, which is more than our check allows. So the figures are only a guide, and aren't counted as this crystal's values.", "The bands are r²SCAN's, corrected by a fit to HSE06's own levels at 78 k-points. Near the edges the fit misses a point that is left out of it by about 10 meV, on average.", "The bands have an overlap of 2.08 eV, against an overlap of 1.97 eV in r²SCAN. A narrow gap or an overlap can change much with the method, and these results with it. The 4f electrons of Pr are held in the core. That leaves out their moments, which would scatter the carriers, and their levels, which may lie in the gap and trap them.", "Within 0.3 eV of their top, the valence bands have maxima at K (2 valleys). Valleys with a barrier of under 15 meV between them count as one.", "These bands leave out spin–orbit coupling, which our DFT code can't give with the PAW files that we made to hold 4f in the core. It would change the coefficient wherever it splits or moves a band's edge. In VASP's r²SCAN, the bands have an overlap of 1.92 eV with it, and an overlap of 1.97 eV without.", "BoltzTraP2 interpolated the bands from 739 k-points that symmetry leaves distinct, and misses further points in and around the overlap by about 38 meV.", "If the real crystal has a gap, even HSE06 may leave it too narrow or closed, since the structure was relaxed without one, which can move the bonds that set it.", "The undoped crystal's own electrons and holes change the coefficient by 10 μV/K or more up to 10²¹ per cm³ at 300 K, up to 10²¹ at 600 K and up to 10²¹ at 900 K, and the second set's often at heavier doping and lower temperature too. Those values, of which some even have their sign reversed, hang on the overlap, and on giving electrons and holes the same relaxation time.", "The undoped values hang on the overlap, and the coefficient above all on the assumption that electrons and holes have the same relaxation time. At 300, 600 and 900 K the two sets disagree even in its sign, so the bands alone don't settle it.", "No doping that was calculated gives the coefficient the carriers' own sign, so they have no power factor."]}, "run_times": {"this_property": ["Our DFT code, r²SCAN single point with band energies, 5 runs (8 atoms, 400 k-points): from 7 s (bands at 20 k-points) to 10 s (bands at 31 k-points) on 4 vCPUs (AMD EPYC), summing to 41 s.", "Our DFT code, r²SCAN single point with band energies, 3 runs (8 atoms, 400 k-points): from 6 s (bands at 195 k-points) to 10 s (bands at 272 k-points) on 16 vCPUs (AMD EPYC), summing to 24 s.", "Gaussian-process model of a hybrid's correction to the bands, 4 runs: 2 to 3 s each on 4 vCPUs (Intel Xeon), summing to 9 s.", "Our DFT code, HSE06 single point with band energies, 3 runs (8 atoms, 50 k-points, light settings): from 80 s (bands at 20 k-points) to 2.0 min (bands at 28 k-points) on 16 vCPUs (AMD EPYC), summing to 5.0 min.", "BoltzTraP2, band interpolation and Boltzmann transport (8 atoms, 15 bands, 739 irreducible k-points): 26 s on 4 vCPUs (Intel Xeon).", "BoltzTraP2, band interpolation and search for valleys (8 atoms, 15 bands, 739 irreducible k-points): 19 s on 4 vCPUs (Intel Xeon).", "Together these used 93 vCPU-minutes."]}}